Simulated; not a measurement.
{"formula": "MnSnSb2O8", "space_group": "Cmmm", "property": "surface energy and work function", "of": {"face": "(0 0 1)", "terminations": ["MnO2, with SbO2 at 1.60 Å beneath it as cut", "SbO2, with SnO2 at 1.56 Å beneath it as cut"]}, "method": {"name": "r²SCAN on a slab", "program": "dft", "known_error": "In our r²SCAN tests on four faces of Fe and Ni, work functions were 0.25 to 1.0 eV too low, and Fe's mean surface energy matched measurement; other magnets' are untested."}, "notes": ["The slab was started in the crystal's magnetic order, and no other was tried at the face.", "The surface stress is rough: in our test on one face of a metal, it went from 0.8 to 1.9 N/m with the mesh and the thickness.", "The moments are sizes, for each element's outermost atoms, however deep those lie. Each is within a sphere whose radius is about 0.4 of its atom's shortest bond, so a change in that bond at the face changes the value by that alone.", "The cut breaks 8.9 Mn–O (2.10 Å) and 8.9 Sb–O (2.01 Å) bonds per nm², for the two new faces together.", "The slab's two sides differ, so its energy and stress are their means, and any pair of numbers is in the order of the terminations.", "The slab's atoms weren't shaken in DFT, so any distortion that orders the orbitals at the face may have been missed. In our tests with a U on six faces whose ions have a choice of orbitals, shaking lowered two surface energies, by 12 and 23%.", "The slab is bare and stoichiometric. A learned potential (PET-OMat) chose its cut and starting positions, from which r²SCAN relaxed it, with its middle held. A reconstruction may have been missed, and no other thickness was tried.", "The values leave out spin–orbit coupling.", "The remaining notes are on the crystal's structure and ground state.", "Without a U, r²SCAN can turn an insulating oxide or halide with moments into a metal.", "r²SCAN can give a metal moments that are too large, or that the real one lacks, and can choose the wrong order."], "caution": "Some of these results are doubtful; see the notes after them.", "values": {"mean_surface_energy_J_per_m2": 1.46, "work_function_eV": [4.94, 5.95], "mean_tensile_surface_stress_averaged_over_directions_N_per_m": 2.4, "outer_atoms_move_out_from_slab_middle_A": [{"Mn": -0.23, "O": -0.16}, {"O": 0.03, "Sb": -0.05}], "moment_within_spheres_of_topmost_atoms_μB": [{"Mn": 3.36}, {"Mn": 3.87}], "their_moment_within_spheres_in_the_crystal_μB": [{"Mn": 4.06}, {"Mn": 4.06}]}, "structure": {"cell": {"a": 6.581, "b": 6.856, "c": 6.318}, "sites": [["Mn", "2a", 0, 0, 0], ["Sn", "2d", 0, 0, 0.5], ["Sb", "4l", 0, 0.5, 0.2463], ["O", "4i", 0, 0.3141, 0], ["O", "4j", 0, 0.3108, 0.5], ["O", "8o", 0.2023, 0, 0.2564]], "relaxed_in": "r²SCAN", "starting_structure": "a calculated one from the Alexandria database", "slab": {"atoms": 48, "thickness_A": 12.6, "surface_cell": {"a": 4.75, "b": 9.5, "gamma": 92.3}}}, "ground_state": {"method": "r²SCAN", "program": "dft", "energy_above_hull_meV_per_atom": 28, "magnetic_order": "antiferromagnetic"}, "notes_on_the_results": {"notes": ["In r²SCAN+U (U = 1.7 eV on Mn) the crystal is a metal. Here it's relaxed and cut without the U, which our slabs keep only for closed shells, or for magnets with a clear gap. The slab's d or f electrons may still have settled in other orbitals than the crystal's, which isn't checked directly.", "Another cut of this face gives 1.64 J/m².", "Another cut of this face gives 1.23 J/m², as the mean of its two sides."]}, "run_times": {"this_property": ["The learned potential PET-OMat, first guess at the structure, which DFT may not use (24 atoms): 9 s on 4 vCPUs (AMD EPYC).", "The learned potential PET-OMat, screening and relaxations of candidate slabs, 4 runs: from 1.8 min (at most 96 atoms, 1 face) to 5.2 min (at most 96 atoms, 10 faces) on 16 vCPUs (AMD EPYC), summing to 13 min.", "r²SCAN relaxation in a fixed cell, 5 runs (spin-polarised, cell with vacuum): from 2.0 min (48 atoms, 32 k-points, 5 steps) to 6.5 min (48 atoms, 32 k-points, 13 steps) on 16 vCPUs (AMD EPYC), summing to 16 min.", "r²SCAN single point, 8 runs (spin-polarised): from 51 s (24 atoms, 792 k-points) to 3.6 min (48 atoms, 72 k-points, cell with vacuum) on 16 vCPUs (AMD EPYC), summing to 18 min.", "Together these used 12 vCPU-hours.", "These runs were for 5 cuts of its faces together."]}}